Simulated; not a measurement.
{"formula": "Ag3HfBr2F6", "space_group": "C2/m", "property": "band gap", "method": {"name": "HSE06, without phonons or spin–orbit coupling", "program": "dft", "known_error": "In our tests HSE06 and r²SCAN disagreed on which magnets are half-metals, as on Co₂MnSi and Co₂FeSi, and we have no test of one spin's gap against measurement."}, "notes": ["HSE06 exaggerates a metal's splitting of the spins, and can make a half-metal of one that really has no such gap, or no moments.", "The calculation keeps the crystal's symmetry, so it could miss a gap that needs orbitals or charges to order, or atoms to pair.", "The remaining notes are on the crystal's structure and ground state.", "Without a U, r²SCAN can turn an insulating oxide or halide with moments into a metal.", "r²SCAN can give a metal moments that are too large, or that the real one lacks, and can choose the wrong order."], "structure": {"cell": {"a": 13.389, "b": 6.684, "c": 4.916, "beta": 88.42}, "sites": [["Ag", "2a", 0, 0, 0], ["Ag", "4f", 0.25, 0.25, 0.5], ["Hf", "2d", 0, 0.5, 0.5], ["Br", "4i", 0.1866, 0, 0.1432], ["F", "4i", 0.3684, 0, 0.7035], ["F", "8j", 0.057, 0.2826, 0.7316]], "relaxed_in": "r²SCAN", "starting_structure": "a calculated one from the Alexandria database"}, "values": {"band_gap_eV": 0.0, "gap_of_one_spin_eV": 3.79, "sizes_of_the_largest_moments_within_atomic_spheres_μB": {"Ag": 0.38, "Br": 0.14}}, "ground_state": {"method": "r²SCAN", "program": "dft", "energy_above_hull_meV_per_atom": 45, "band_gap_eV": 0.0, "band_gap_with_spin_orbit_eV": 0.0, "magnetic_order": "ferromagnetic"}, "notes_on_the_results": {"notes": ["It is a half-metal in HSE06: the majority spin has a gap of 3.79 eV, with the Fermi level about 0.1 eV above the gap's lower edge.", "In r²SCAN it isn't a half-metal.", "The remaining notes are on the crystal's structure and ground state.", "The ground state's Fermi level lies about 0.4 eV below a gap of about 2.7 eV, with 1 hole between them for every 12 atoms."]}, "run_times": {"this_property": ["HSE06 single point with band energies (12 atoms, 64 k-points, bands at 10 k-points, spin-polarised): 2.2 min on 16 vCPUs (Intel Xeon).", "PBEsol+U single point (12 atoms, 15 k-points, spin-polarised): 9 s on 4 vCPUs (Intel Xeon).", "HSE06 single point (12 atoms, 64 k-points, spin-polarised): 92 s on 16 vCPUs (Intel Xeon).", "Together these used 61 vCPU-minutes."]}}